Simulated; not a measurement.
{"film": "NiSi2", "face": "NiSi₂(111)", "precursor": "Ni(CO)4", "co_reactants": ["Si3H8"], "about": "A calculated cycle of thermal atomic layer deposition (ALD), in growth on one face of the film itself, so it says nothing of nucleation on another material. Its values are calculated, and use a measurement only where they say so. The precursor and the process may never have been tried, and volatility wasn't calculated. * marks an adsorbed species, (g) a gas and (s) a solid. Formulas show which atoms are joined, and no multiple bonds.", "caveat": "In rev-vdW-DF2's tests of this slab with Cl, CO and an adatom, a finer k-mesh than the energies' moved an energy of adsorption by up to 0.02 eV (2.5%), a wider cell (where the site was the same) by 0.009 eV (1.1%), and more held layers by 0.01 eV (1.2%), where the percentages are of those energies' mean size.", "series": ["Thermal ALD on NiSi₂(111) with Si3H8, in which the metal's precursor changes", "Thermal ALD on NiSi₂(111) from Ni(CO)4, in which the co-reactant changes", "Thermal ALD from Ni(CO)4 and Si3H8, in which the film or its face changes"], "conditions": "Ni(CO)4 at 10 Pa for 2 s, then Si3H8 at 100 Pa for 10 s, each followed by 5 s in vacuum.", "method": {"slab": "The slab was cut from the crystal at rev-vdW-DF2's lattice (a = 5.437 Å), and is 10.9 Å thick, with its lowest 50% of atoms held and Si outermost. In rev-vdW-DF2 it had the lowest surface energy of 18 endings of 9 low-index faces that aren't polar, each in its smallest cell, at chemical potentials midway between those of the film's equilibria with its two neighbouring solids.", "dft": "Plane-wave PAW DFT in our DFT code. Each adsorbed fragment and each step was calculated alone on a slab about 11 to 14 Å wide. Learned potentials proposed poses and paths, and rev-vdW-DF2 gave the structures and the adsorbates' harmonic vibrations. r²SCAN+rVV10, optB88-vdW and RPBE are single points on those. optB88-vdW is close kin to rev-vdW-DF2, so their agreement shows little. RPBE has no dispersion, and can leave a molecule unbound on those structures, which acts as a false barrier to its landing, so its kinetics means little for bulky precursors.", "network": "The steps were listed by rule: the loss of each ligand, the scissions of small fragments, chosen transfers of H and of ligands, and the ways to volatile products. A step outside that list may be faster. A metal complex or silane that any of our cycles doses is taken only in the pose in which it lands, even where a step makes it on the face. Some have a form that is lower by 0.2 to about 2 eV, so such a step can be far too slow. No step here joins C* to C2*, which can matter. ", "rates": "Harmonic transition-state theory, on the adsorbates' own modes less a saddle's lowest, with those under 50 cm⁻¹ raised to that, and ideal gases with their full entropy. There's no tunnelling, and equivalent paths count once. Diffusion and a molecule's landing in its adsorbed state are assumed to have no barrier. An atom joins or leaves a solid, with no barrier, as a bare adatom. On a flat face a lone one usually lies well above the solid, so the last ligand may leave more easily at a real step or island. A metal atom can also do so with one of the face's O, as at a kink, and in a further run with one halogen. Either can give etching, which may or may not be real. Where DFT's layers of a compound film's own elements, or of Al or Zn, gather into islands, atoms also pass straight between those and the solids, which can speed etching as well as growth, though a step's values are a lone adatom's. Other atoms first have to leave theirs.", "simulation": "Our own mean-field rate equations, with 15 sites a nm² and nothing fitted to measurements, ran from the clean face for up to 100 cycles. Residues can go on building up for thousands, so even a growth that isn't marked as still changing may later fall, or stop. By-products never return, one with a metal, Si or B but no C or H leaves no faster than its vapour pressure in that functional allows (where it isn't also a reactant, and the calculated solids and 100 Pa of O2 can make it up; RPBE's is often many powers of ten above the others', and can give false etching), and the face keeps its structure. In a cycle, residues stay on top and block the face, and a solid that their chemical potentials favour is only noted. The precursor was also run by itself, on the steps that all its cycles on this face share, and once more with its metal's carbides, nitrides, oxides and phosphides free to grow and one atomic layer of the film within reach. Any carbon of its own can also become graphite, with no barrier, in a third such run, and in no other. In those three its own O, and its N except on a nitride, are crowded as its other fragments are. No other solid has a surface of its own, so the model can miss the growth of an oxide that ends a real window. The cycles ended sooner only where they repeated exactly, or were very slow to integrate. Any others are marked as still changing if their deposit varied by over 5% plus 0.005 atoms a nm² in the last 30, unless they swing. A swing's mean can depend on the time steps. The metal and each calculated compound of the film's two elements can grow, with no barrier to nucleation or to mixing, though a bare metal atom reaches a compound only through its pure solid, and one atomic layer of the earlier film can react in each cycle, or in the whole of a reactant's run by itself. Many windows rest on that depth. Si or B that nothing takes up stays adsorbed, so its dose limits itself by assumption. Bare foreign adatoms that are under 1e-20 a site name no solid, unless the face also holds islands of them, or bare carbon chains.", "crowding": "A fragment's binding weakens as in DFT's layers of it, or of one with the same two or more atoms other than H, and steeply beyond the densest, which a small cell can make too sharp for a large ligand. Any other, and NH3, is raised by the layer's spreading pressure times its van der Waals footprint, and if it's volatile by at most its binding. Any attraction in DFT's layers is left out, unless single atoms gather into islands. A gas with a calculated vapour pressure counts as volatile above 1e-4 Pa, a sharp switch that can itself start or stop the growth. Only this cycle's own layers lend their curves, so another cycle on this face may crowd the same fragment differently. A molecule that may lie on top of the layer takes almost no room, so one that evaporates slowly can pile up past a layer. A metal complex's saddle is raised as its reactants are, and any other by the mean of its two sides. There are no hydrogen bonds between unlike species, so NH3 and H2O are hindered too much. In 5678 of our rev-vdW-DF2 calculations of a fragment or a saddle in a layer of another, made after this rule was chosen, the mean rise was 0.52 eV, and 0.80 eV by this rule, whose mean error was 0.50 eV (77% of the rises' mean size). 40% of those layers were of O, CO, Cl or F, and 75% on pure metals. A full layer can jam, since a step's products need their whole size in it, which can give a false lack of growth. Growth can be very sensitive to those sizes: making one residue 7% smaller cut one cycle's a hundredfold, and giving fragments that differ only in H their own sizes, in place of one, moved some onsets by over 200 K, in several functionals alike. The model also assumes that H crowds only H, that bare metal atoms crowd only each other, that a co-reactant's own O, N, halogen, Si, B, Al or Zn species crowd only each other (but for O beside a halide or oxide precursor), and that all the rest crowd each other. In DFT's layers those groups do crowd each other. The assumption stands in for a real layer's defects and for reactions on top of it, so the groups' amounts can add up to more than a real face holds. One further run has a single group."}, "checks_against_measurements": ["This model missed our pass mark against published processes (70% of each outcome right, and temperatures within 50 K, better than guessing their median and 75% in order). So did an earlier version, whose cases guided its changes. It ran at its own doses, on flat faces, and is fitted to no case, but wasn't built blind to any. Growth counted, self-limited or not, at any temperature that the paper tried, unless one foreign solid stayed favoured. The figures are rev-vdW-DF2's. Its new cases are too few for a pass. Of 6 processes that grew the metal, it grew it in 3, but all of those are just old cases with one more dose. In 6 that grew an oxide or a nitride, it grew no metal, but nothing else either. For 7 precursors, its temperatures of decomposition were a mean 219 K from the published ones (42% of the absolute temperature; +162 K with its sign), or 120 K (23%; +40 K) if their carbon can become graphite, against 85 K for guessing their median. Many of the published ones are only upper bounds, and one is disputed. On the old cases, which are no test of the changes, it grew the metal in 19 of the 24 that did (RPBE in 4, and rev-vdW-DF2 in 2 if every adsorbate crowds every other), and wrongly in 3 of the 11 that didn't. It was off by 78 K (16%; +58 K) in 18 lowest reported temperatures of growth, against 47 K for guessing, and by 267 K (50%; +255 K) in 8 of decomposition, or 126 K (24%; +37 K) with graphite, against 86 K. Temperatures outside 50 to 650 °C count as those ends, and without graphite 9 of the 15 precursors didn't decompose below 650 °C. Most of the processes that grew the metal burn the ligands of Ru, Rh or Ir, and none confirms the model's growth from a chloride, or of a silicide or an aluminide.", "Against the tabulated enthalpies of 26 whole reactions of 12 precursors (halides, carbonyls and RuO₄), for each molecule of precursor, the mean absolute error was 1.57 eV (47% of the mean size) in rev-vdW-DF2, 1.59 (47%) in r²SCAN+rVV10, 1.94 (57%) in optB88-vdW and 1.76 (52%) in RPBE. Every one was too far uphill in every method, so the methods' spread doesn't show this error. VASP repeated three of them in all but RPBE, and was a further 0.05 to 0.36 eV uphill (2% to 13% of the error). In rev-vdW-DF2, 93 differences between them of over 0.3 eV (5.1 on average) were 15% off, and 95% had the right sign. So rev-vdW-DF2 missed our pass mark (0.5 eV and 15%). For 3 that burn two precursors' ligands, the mean absolute error was 5.53 eV (8.9% of the mean size) in rev-vdW-DF2, 4.46 (7.1%) in r²SCAN+rVV10, 5.67 (9.1%) in optB88-vdW and 4.88 (7.8%) in RPBE. So rev-vdW-DF2 missed our pass mark (the same).", "Against 15 barriers of small molecules on Ru, Rh, Ir and NiAl, derived from measurements (three are those of functionals that match molecular beams, one of them RPBE), the mean absolute error was 0.41 eV (46% of the mean size) in rev-vdW-DF2, 0.50 (55%) in r²SCAN+rVV10, 0.35 (39%) in optB88-vdW and 0.16 (18%) in RPBE. On average rev-vdW-DF2 put the 7 from the gas 0.56 eV (77%) too low, the 5 splittings on the surface 0.29 eV (31%) too low and the 3 recombinations 0.28 eV (22%) too high. In rev-vdW-DF2, 29 differences between them of over 0.2 eV (0.87 on average) were 58% off, and 86% had the right sign. So rev-vdW-DF2 missed our pass mark (0.2 eV and 25%, with differences under 50% off and 85% right in sign). RPBE met it. Trends between faces are barely tested. No measured case had a halogen, a precursor or a large ligand, or was on Mo or a silicide.", "Against 9 binding energies of H, O and small molecules on Ru, Rh and Ir, derived from measurements, the mean absolute error was 0.33 eV (29% of the mean size) in rev-vdW-DF2, 0.49 (43%) in r²SCAN+rVV10, 0.33 (29%) in optB88-vdW and 0.29 (25%) in RPBE. In rev-vdW-DF2, all of them were too strong. RPBE's error is mostly that of NH₃ and two alkanes, which it binds too weakly or not at all. In rev-vdW-DF2, 7 differences between them of over 0.2 eV (0.61 on average) were 25% off, and 100% had the right sign. So rev-vdW-DF2 missed our pass mark (0.2 eV and 25%, with differences under 50% off and 85% right in sign). Trends between faces are barely tested. No measured case had a halogen, a precursor or a large ligand, or was on Mo or a compound."], "this_network": {"fragments": 47, "steps": {"with a saddle": 66, "with no saddle on their lowest proposed path": 2, "dropped, since a fragment of theirs falls apart by itself": 1}, "layers": 14}, "how_steps_are_given": "Each functional's list is the reaction energy and the barrier (electronic, in eV), and log10 of the rate constant per second at 200, 300 and 400 °C. All are for the bare face, and count from reactants that lie apart, so crowding changes them. A rate is the constant times each reactant's coverage, and a landing's is for one site at its dose's pressure. The bonds and the prefactor are rev-vdW-DF2's, and the prefactor goes with the electronic barrier at 300 °C. The lists of fastest steps rank only scissions, chosen transfers and desorption, and not additions or most other reverse steps, which may be faster.", "cycle": {"simulation": "rev-vdW-DF2's at 250 °C", "outcome": "growth; the deposit rises steeply with a longer dose of Ni(CO)4, to several layers", "its last cycle's balance for each Ni atom, to two figures, without traces but with side reactions, which an endless supply of gas can make huge": "Ni(CO)4(g) + 0.67 Si3H8(g) → NiSi2(s) + 4 CO(g) + 2.7 H2(g)", "route": "One closed route along that cycle's net flows, for one unit of NiSi2. Others run beside it, so its net reaction needn't be the balance.", "net": {"reaction": "Ni(CO)4(g) + 2/3 Si3H8(g) → NiSi2(s) + 4 CO(g) + 8/3 H2(g)", "electronic energy, and free energy at 200, 300 and 400 °C with each gas at 1 bar, in eV": {"rev-vdW-DF2": [1.3, -1.82, -2.41, -2.99], "r²SCAN+rVV10": [1.41, -1.72, -2.3, -2.89], "optB88-vdW": [1.51, -1.61, -2.2, -2.79], "RPBE": [1.56, -1.56, -2.15, -2.73]}, "agreement": "The functionals agree on the sign at 300 °C, where they differ by up to 0.26 eV, or 11% of its mean size.", "by_other_methods": {"about": "Enthalpy at 298 K, partly from measurement. The gases and the solid's free atoms are in each method, in Gaussians, with rev-vdW-DF2's vibrations. The atoms condense by their elements' measured enthalpies of sublimation (CRC Handbook, 2000), and a compound forms from its elements in rev-vdW-DF2. It has no spin–orbit coupling, whose lowering of a heavy atom would put deposition further downhill. No rate or simulation uses it. Against the tabulated enthalpies of 12 reductions of gaseous halides and oxides by H₂, the mean absolute error was 0.46 eV (20% of the mean size) in ωB97M-V, 0.55 (23%) in ωB97M(2) and 0.35 (15%) in CCSD(T). So ωB97M-V missed our pass mark (0.5 eV and 15%). On the 26 reactions by which the slabs' methods were checked, the mean absolute error was 0.72 eV (21% of the mean size) in ωB97M-V, 0.85 (25%) in ωB97M(2) and 0.32 (9.4%) in CCSD(T). On the 3 that burn ligands, the mean absolute error was 1.68 eV (2.7% of the mean size) in ωB97M-V, 1.68 (2.7%) in ωB97M(2) and 0.32 (2.1%) in CCSD(T) (on the 1 that gave a value). No scored case had Rh or Ir. The double hybrid ωB97M(2) can break down on Ni and Co complexes: it gives 4.0 eV for Ni(CO)4 → Ni + 4 CO, over twice CCSD(T)'s 1.9. No scored case had Co.", "enthalpy_at_25_°C_eV": {"CCSD(T)": 0.06, "ωB97M-V": -0.81, "ωB97M(2)": 2.36}}}, "doses": [{"dose": "Ni(CO)4", "sum": "Ni(CO)4(g) + 2 Si* → NiSi2(s) + 4 CO(g)", "steps": [{"step": "Ni(CO)4(g) → Ni(CO)4*", "rev-vdW-DF2": [-0.37, 0.0, 3.8, 3.6, 3.4], "r²SCAN+rVV10": [-0.43, 0.0, 3.8, 3.7, 3.7], "optB88-vdW": [-0.5, 0.0, 3.8, 3.7, 3.7], "RPBE": [0.2, 0.2, -2.0, -1.4, -0.9]}, {"step": "Ni(CO)4* → Ni(CO)3* + CO*", "rev-vdW-DF2": [-0.16, 0.44, 7.4, 8.1, 8.7], "r²SCAN+rVV10": [-0.22, 0.42, 7.6, 8.3, 8.8], "optB88-vdW": [-0.1, 0.51, 6.7, 7.5, 8.1], "RPBE": [0.28, 0.98, 1.6, 3.4, 4.6], "bonds_at_the_saddle": "Ni–C 2.29 Å", "log10_prefactor": 12.0}, {"step": "Ni(CO)3* → Ni(CO)2* + CO*", "rev-vdW-DF2": [0.33, 0.33, 9.5, 10.0, 10.3], "r²SCAN+rVV10": [0.37, 0.37, 8.7, 9.3, 9.8], "optB88-vdW": [0.31, 0.31, 9.7, 10.2, 10.5], "RPBE": [0.21, 0.24, 9.9, 10.3, 10.6], "bonds_at_the_saddle": "Ni–C 2.64 Å", "log10_prefactor": 12.9}, {"step": "Ni(CO)2* → Ni(CO)* + CO*", "rev-vdW-DF2": [0.45, 0.72, 4.9, 6.2, 7.1], "r²SCAN+rVV10": [0.37, 0.67, 5.4, 6.6, 7.4], "optB88-vdW": [0.51, 0.79, 4.1, 5.5, 6.5], "RPBE": [0.41, 0.74, 4.5, 5.9, 6.9], "bonds_at_the_saddle": "Ni–C 2.32 Å", "log10_prefactor": 12.5}, {"step": "Ni(CO)* → Ni* + CO*", "note": "Its lowest proposed path had no saddle. Any further barrier is the height of a pose on that path over the lowest one.", "rev-vdW-DF2": [1.27, 1.35, -1.1, 1.5, 3.3], "r²SCAN+rVV10": [1.35, 1.49, -2.6, 0.3, 2.3], "optB88-vdW": [1.24, 1.3, -0.6, 1.9, 3.6], "RPBE": [1.28, 1.38, -1.4, 1.2, 3.1], "log10_prefactor": 13.3}, {"step": "CO* → CO(g)", "times": "4", "rev-vdW-DF2": [0.26, 0.26, 13.0, 13.1, 13.1], "r²SCAN+rVV10": [0.31, 0.31, 12.6, 13.0, 13.1], "optB88-vdW": [0.27, 0.27, 13.0, 13.1, 13.1], "RPBE": [-0.03, 0.0, 13.0, 13.1, 13.1], "log10_prefactor": 15.4}, {"step": "Ni* → Ni(s)", "reaction_energy_eV": {"rev-vdW-DF2": 0.28, "r²SCAN+rVV10": 0.28, "optB88-vdW": 0.23, "RPBE": 0.4}}, {"step": "1/2 Ni(s) + Si* → 1/2 NiSi2(s)", "times": "2", "reaction_energy_eV": {"rev-vdW-DF2": -0.59, "r²SCAN+rVV10": -0.73, "optB88-vdW": -0.47, "RPBE": -0.49}}]}, {"dose": "Si3H8", "sum": "2/3 Si3H8(g) → 8/3 H2(g) + 2 Si*", "steps": [{"step": "Si3H8(g) → Si3H8*", "times": "2/3", "rev-vdW-DF2": [-0.53, 0.0, 4.9, 4.9, 4.8], "r²SCAN+rVV10": [-0.51, 0.0, 4.9, 4.9, 4.8], "optB88-vdW": [-0.64, 0.0, 4.9, 4.9, 4.8], "RPBE": [0.29, 0.29, -2.3, -1.5, -1.0]}, {"step": "Si3H8* → SiH3SiHSiH3* + H*", "times": "2/3", "rev-vdW-DF2": [-0.76, 0.5, 7.9, 8.7, 9.3], "r²SCAN+rVV10": [-0.99, 0.52, 7.7, 8.5, 9.1], "optB88-vdW": [-0.74, 0.55, 7.4, 8.3, 8.9], "RPBE": [-0.73, 0.6, 6.8, 7.8, 8.5], "bonds_at_the_saddle": "Si–H 1.73 Å", "log10_prefactor": 13.1}, {"step": "SiH3SiHSiH3* → SiH3SiH* + SiH3*", "times": "2/3", "rev-vdW-DF2": [-0.3, 0.5, 6.7, 7.6, 8.2], "r²SCAN+rVV10": [-0.39, 0.56, 6.1, 7.1, 7.8], "optB88-vdW": [-0.22, 0.62, 5.4, 6.6, 7.3], "RPBE": [-0.21, 0.68, 4.7, 6.0, 6.9], "bonds_at_the_saddle": "Si–Si 2.51 Å", "log10_prefactor": 12.0}, {"step": "SiH3SiH* → SiH3* + SiH*", "times": "2/3", "rev-vdW-DF2": [-0.28, 0.31, 9.7, 10.2, 10.6], "r²SCAN+rVV10": [-0.32, 0.31, 9.7, 10.2, 10.6], "optB88-vdW": [-0.3, 0.33, 9.4, 10.0, 10.4], "RPBE": [-0.22, 0.33, 9.4, 10.0, 10.4], "bonds_at_the_saddle": "Si–Si 2.67 Å", "log10_prefactor": 12.9}, {"step": "SiH3* → SiH2* + H*", "times": "4/3", "rev-vdW-DF2": [0.04, 0.74, 4.7, 6.0, 6.9], "r²SCAN+rVV10": [-0.04, 0.82, 3.8, 5.2, 6.3], "optB88-vdW": [0.12, 0.84, 3.6, 5.1, 6.1], "RPBE": [0.11, 0.83, 3.7, 5.1, 6.2], "bonds_at_the_saddle": "Si–H 1.59 Å", "log10_prefactor": 12.5}, {"step": "SiH2* → SiH* + H*", "times": "4/3", "rev-vdW-DF2": [-0.1, 0.39, 9.5, 10.1, 10.5], "r²SCAN+rVV10": [-0.14, 0.42, 9.1, 9.8, 10.3], "optB88-vdW": [-0.12, 0.42, 9.2, 9.9, 10.3], "RPBE": [-0.13, 0.37, 9.7, 10.3, 10.7], "bonds_at_the_saddle": "Si–H 1.98 Å", "log10_prefactor": 13.5}, {"step": "SiH* → Si* + H*", "times": "2", "note": "Its lowest proposed path only rose, with no saddle, so the barrier is a lower bound for that path.", "rev-vdW-DF2": [-0.28, 0.14, 11.8, 12.0, 12.2], "r²SCAN+rVV10": [-0.3, 0.19, 11.3, 11.6, 11.8], "optB88-vdW": [-0.32, 0.14, 11.8, 12.0, 12.2], "RPBE": [-0.33, 0.14, 11.8, 12.0, 12.1], "log10_prefactor": 13.2}, {"step": "2 H* → H2*", "times": "8/3", "rev-vdW-DF2": [0.52, 1.32, 0.0, 2.3, 3.9], "r²SCAN+rVV10": [0.79, 1.58, -2.8, 0.0, 1.9], "optB88-vdW": [0.54, 1.36, -0.5, 1.9, 3.5], "RPBE": [0.45, 1.36, -0.5, 1.9, 3.5], "bonds_at_the_saddle": "H–H 1.08 Å", "log10_prefactor": 13.9}, {"step": "H2* → H2(g)", "times": "8/3", "rev-vdW-DF2": [0.05, 0.05, 11.3, 11.2, 11.1], "r²SCAN+rVV10": [0.04, 0.04, 11.4, 11.3, 11.2], "optB88-vdW": [0.06, 0.06, 11.1, 11.1, 11.0], "RPBE": [-0.02, 0.0, 12.0, 11.8, 11.6], "log10_prefactor": 11.6}]}]}, "competing_reactions": {"fastest_steps_of_each_reactant_and_ligand": {"Ni(CO)4*": [{"step": "Ni(CO)4* → Ni(CO)4(g)", "rev-vdW-DF2": [0.37, 0.37, 12.7, 13.1, 13.1], "r²SCAN+rVV10": [0.43, 0.43, 12.1, 12.7, 13.1], "optB88-vdW": [0.5, 0.5, 11.4, 12.1, 12.6], "RPBE": [-0.2, 0.0, 13.0, 13.1, 13.1], "log10_prefactor": 16.4}, {"step": "Ni(CO)4* → Ni(CO)3* + CO*", "values": "as above"}], "Si3H8*": [{"step": "Si3H8* → Si3H8(g)", "rev-vdW-DF2": [0.53, 0.53, 11.4, 12.2, 12.8], "r²SCAN+rVV10": [0.51, 0.51, 11.7, 12.4, 12.9], "optB88-vdW": [0.64, 0.64, 10.3, 11.3, 12.0], "RPBE": [-0.29, 0.0, 13.0, 13.1, 13.1], "log10_prefactor": 16.9}, {"step": "Si3H8* → SiH3SiHSiH3* + H*", "values": "as above"}, {"step": "Si3H8* → SiH3SiH2SiH2* + H*", "rev-vdW-DF2": [-0.71, 0.74, 4.8, 6.1, 7.0], "r²SCAN+rVV10": [-0.94, 0.71, 5.2, 6.4, 7.3], "optB88-vdW": [-0.7, 0.82, 4.0, 5.4, 6.4], "RPBE": [-0.65, 0.87, 3.5, 5.0, 6.0], "bonds_at_the_saddle": "Si–H 1.70 Å", "log10_prefactor": 12.6}], "CO*": [{"step": "CO* → CO(g)", "values": "as above"}, {"step": "CO* → C* + O*", "rev-vdW-DF2": [0.62, 1.52, -4.0, -1.3, 0.7], "r²SCAN+rVV10": [0.91, 1.75, -6.4, -3.2, -1.0], "optB88-vdW": [0.46, 1.42, -3.0, -0.4, 1.4], "RPBE": [0.69, 1.74, -6.3, -3.1, -0.9], "bonds_at_the_saddle": "C–O 2.42 Å", "log10_prefactor": 12.1}]}, "the_precursor_alone": {"about": "One dose and purge of the precursor on the clean face at 400 °C, in rev-vdW-DF2's simulation.", "gases_given_off_less_taken_up_per_nm2": {"CO(g)": 8.9, "Ni(CO)4(g)": -2.2}, "left_on_each_nm2": {"Si*": 1.4}, "one_of_its_routes": "NiSi2(s) + Ni(CO)4(g) → 2 NiSi(s) + 4 CO(g)", "steps": [{"step": "Ni(CO)4(g) → Ni(CO)4*", "values": "as above"}, {"step": "Ni(CO)4* → Ni(CO)3* + CO*", "values": "as above"}, {"step": "Ni(CO)3* → Ni(CO)2* + CO*", "values": "as above"}, {"step": "Ni(CO)2* → Ni(CO)* + CO*", "values": "as above"}, {"step": "Ni(CO)* → Ni* + CO*", "values": "as above"}, {"step": "CO* → CO(g)", "times": "4", "values": "as above"}, {"step": "Ni* → Ni(s)", "values": "as above"}, {"step": "NiSi2(s) → NiSi(s) + Si*", "times": "2", "reaction_energy_eV": {"rev-vdW-DF2": 0.1, "r²SCAN+rVV10": 0.3, "optB88-vdW": -0.01, "RPBE": 0.04}}, {"step": "1/2 Ni(s) + Si* → 1/2 NiSi2(s)", "times": "2", "values": "as above"}]}, "by_thermodynamics": {"about": "Each reactant's most favourable overall reaction by itself or with the film, whatever its rate, among the calculated solids and this network's gases, by rev-vdW-DF2's free energy at 300 °C.", "Ni(CO)4": {"reaction": "7 NiSi2(s) + Ni(CO)4(g) → 8 NiSi(s) + 2 SiO2(s) + 4 SiC(s)", "electronic energy, and free energy at 200, 300 and 400 °C with each gas at 1 bar, in eV": {"rev-vdW-DF2": [-14.94, -12.99, -12.59, -12.2], "r²SCAN+rVV10": [-15.84, -13.89, -13.49, -13.09], "optB88-vdW": [-15.77, -13.82, -13.42, -13.03], "RPBE": [-11.51, -9.56, -9.16, -8.76]}, "agreement": "The functionals agree on the sign at 300 °C, where they differ by up to 4.33 eV, or 36% of its mean size."}, "Si3H8": {"reaction": "Si3H8(g) → 3 Si(s) + 4 H2(g)", "electronic energy, and free energy at 200, 300 and 400 °C with each gas at 1 bar, in eV": {"rev-vdW-DF2": [-0.87, -2.29, -2.55, -2.82], "r²SCAN+rVV10": [-0.72, -2.15, -2.41, -2.68], "optB88-vdW": [-0.78, -2.2, -2.47, -2.74], "RPBE": [-0.21, -1.63, -1.89, -2.16]}, "agreement": "The functionals agree on the sign at 300 °C, where they differ by up to 0.66 eV, or 28% of its mean size."}}, "decomposition_in_the_gas": {"method": "Single points in Gaussian bases in our DFT code, on PBE0-D3(BJ) structures, for the single steps that a search with the learned potential OrbMol-v2 found likeliest. Saddles have transition-state theory's rates, and bonds that break without one a ceiling, from rejoining at every collision. The rates are for 10 Pa of the vapour in 100 Pa of N2, and are forward ones alone, so less is lost where the products rejoin. Surfaces, chains and routes of several steps aren't counted, and can be far faster. Against 5 measured rates of silanes' and aluminium alkyls' eliminations at high pressure, the rates were off by a mean factor of 18.1 in ωB97M-V, 19.8 in PBE0-D3(BJ) and 86.0 in r²SCAN-D4. As free-energy barriers, in ωB97M-V, 8 differences between them of over 0.2 eV (0.68 on average) were 29% off, and 100% had the right sign. So ωB97M-V missed our pass mark (tenfold, with differences under 50% off and 85% right in sign). No transition metal's rate was checked, nor the slowing at low pressure. These rates aren't in the simulation.", "Ni(CO)4": {"fastest_at_400_°C": "Ni(CO)4 → Ni(CO)3 + CO", "doubts": ["Some of these results are doubtful; see the notes after them."], "log10 of a ceiling on the calculated channels' forward rate per second at 200, 300 and 400 °C": {"ωB97M-V": [4.4, 5.4, 6.0], "PBE0-D3(BJ)": [3.4, 4.7, 5.5], "r²SCAN-D4": [1.8, 3.6, 4.7], "ωB97M(2)": [0.3, 2.5, 3.9], "CCSD(T)": [2.6, 4.2, 5.1]}, "notes_on_the_results": {"doubts": ["ωB97M-V's energy of Ni(CO)4 → Ni(CO)3 + CO is 29 kJ/mol below CCSD(T)'s 131 (both electronic), so the main value is unsure."]}}, "Si3H8": {"fastest_at_400_°C": "Si3H8 → SiH3SiH + SiH4", "log10 of a ceiling on the calculated channels' forward rate per second at 200, 300 and 400 °C": {"ωB97M-V": [-6.4, -2.3, 0.6], "PBE0-D3(BJ)": [-8.8, -4.2, -1.2], "r²SCAN-D4": [-8.9, -4.2, -1.1], "ωB97M(2)": [-6.9, -2.7, 0.2], "CCSD(T)": [-7.0, -2.7, 0.2]}}}}, "simulated_growth": {"about": "Simulated every 25 °C. Growth is the metal's atoms a nm² in the last cycle, and counts from 0.15. It's unlimited, as in chemical vapour deposition, if it's over 30 or if a dose of the precursor by itself still deposits over a quarter as much after 200 to 1,900 s of it, on the shared steps, which lack any traps or routes that this cycle's add. That deposit may then still be changing, by tenfold or more. What one reactant deposits otherwise is named at about that share, and etching is a net loss of the metal. Such rates assume an endless supply of gas. Self-limited growth needn't be saturated, since the cycle may clear the residues that stop a reactant by itself. A window is where growth is self-limited, the metal's share of the deposit is within 9 at.% of the film's, the precursor doesn't go on depositing with its residues, and no foreign solid is named. One is named only if it's favoured at the end of every dose (in unlimited growth, of the precursor's), among the elements and the incomplete set of compounds, nearly all binary, that were calculated. The face also has to hold over one atom a nm² of each of its foreign elements, even if only in whole ligands, so a solid may be favoured within a window too. Of several, the one that gains most for each of its atoms is named, though another may be more stable. Wherever growth passed those tests as self-limited, up to five cycles were also run with the precursor's dose 100 times as long, and likewise with that of any co-reactant with Al or Zn. The precursor's part of a deposit is its metal, and that co-reactant's is all the rest. Unless that part was then under 4.5 atoms a nm², or under 7.5 times the usual growth, whole runs followed with the dose 10 and 100 times as long, and one that swings gives its mean. A rise from one length to the next is steep if each usual dose's length adds over 0.15 atoms a nm², and over a quarter of the usual growth. Growth doesn't count as self-limited where that part passes 45 atoms a nm² (80 for the precursor on a metal, with a co-reactant of Si or B, or with one of Al or Zn where the precursor alone deposits under 0.15) with or after a steep rise, even if it then levels off. Where the hundredfold dose gave under 45, but over 13.5 and over 22.5 times the usual growth, a dose 1,000 times as long was run too, which counts only if its own rise is steep. All those runs start from the clean face, which a longer dose can poison sooner, so a rise can be missed. The amounts are given up to 400 °C, and not for the further runs. All four functionals put every checked deposition from a halide, a carbonyl or RuO4 too far uphill, by about half of its enthalpy's mean size, so a lack of growth, or etching, may be false even where they agree.", "doubt": "Any metal from the precursor by itself grows at this compound face's rates, though it would soon cover the face, so such growth may be false. At 225 to 250 °C in rev-vdW-DF2; 200 °C in optB88-vdW the deposit rises in step with the precursor's dose, though the precursor alone deposits almost nothing. That run has only the shared steps, and may crowd the precursor's own O, N or Si differently, so either result may be false. The precursor's carbon has no sink in the model's main runs, so any that stays shuts the face, and limits the growth by assumption. A lack of deposition by the precursor alone, or a window's upper end, is therefore no sign that it's stable. In the other limit, if its carbon can also become graphite with no barrier, which may be too easy, the precursor alone first goes on depositing at 275 °C in rev-vdW-DF2. Only bare C atoms and chains become graphite, so any other fragments can jam the face, and delay that by over 100 K. Whether rev-vdW-DF2 has a window rests on which adsorbates are assumed to crowd each other.", "rev-vdW-DF2": {"outcomes": {"50 to 150 °C": "no growth of NiSi2, with solid SiO2 favoured", "175 °C": "self-limited growth, with solid SiO2 favoured", "200 °C": "self-limited growth", "225 to 275 °C": "growth; the deposit rises steeply with a longer dose of Ni(CO)4, to several layers", "300 to 650 °C": "unlimited growth"}, "°C": [100, 150, 200, 250, 300, 350, 400], "Ni in a cycle": [0, 0.073, 0.6, 0.99, 1.5, 1.8, 2.2], "Si in a cycle": [0, 0.15, 1.2, 2.0, 2.9, 3.6, 4.5], "Ni from the precursor alone, with no sink for its carbon": [0, 0, 0.03, 0.12, 0.6, 1.2, 2.0], "Ni from the precursor alone, if its residues can form solids, and its carbon graphite, with no barrier": [0, 0, 0.03, 0.12, 0.6, 1.2, 2.0], "atoms a nm² in a cycle with longer doses of Ni(CO)4": {"175 °C": {"times as long": [1, 10, 100], "Ni": [0.28, 1.0, 6.6], "Si": [0.56, 2.0, 13]}, "200 °C": {"times as long": [1, 10, 100, 1000], "Ni": [0.6, 3.0, 23, 86], "Si": [1.2, 6.0, 47, 170]}, "225 °C": {"times as long": [1, 10, 100], "Ni": [0.78, 5.8, 55], "Si": [1.6, 12, 110]}, "250 °C": {"times as long": [1, 10, 100], "Ni": [0.99, 9.5, 80], "Si": [2.0, 19, 160]}, "275 °C": {"times as long": [1, 10, 100], "Ni": [1.2, 12, 91], "Si": [2.5, 25, 180]}}, "C left in broken ligands by its first dose": [0, 0, 0, 0, 0, 0, 0], "at_150_°C_where_the_cycles_give_no_growth": {"left_on_each_nm2": {"Si*": 16, "Ni(CO)*": 2.3, "H*": 1.8}, "most_limiting_step": "Ni(CO)* → Ni* + CO*, in the dose and purge of Si3H8. Its barrier on the bare face is 1.35 eV. Made ten times faster both ways, it raises the growth a few cycles later from 0.073 to 0.29, the most of 11 tried that pile up no residue. Over the last 20 of 200 more cycles the mean growth is 0.28 with that haste, and 0.073 without. It makes a bare adatom, which real growth may not need."}}, "r²SCAN+rVV10": {"outcomes": {"50 to 175 °C": "no growth of NiSi2, with solid SiO2 favoured", "200 to 225 °C": "self-limited growth, with solid SiO2 favoured", "250 to 325 °C": "growth; the deposit rises steeply with a longer dose of Ni(CO)4, to several layers", "350 to 650 °C": "unlimited growth"}, "°C": [100, 150, 200, 250, 300, 350, 400], "Ni in a cycle": [0, 0, 0.21, 1.9, 3.5, 6.5, 8.1], "Si in a cycle": [0, 0.0086, 0.43, 3.8, 7.1, 13, 16], "Ni from the precursor alone, with no sink for its carbon": [0, 0, 0.018, 0.082, 0.62, 2.0, 4.6], "Ni from the precursor alone, if its residues can form solids, and its carbon graphite, with no barrier": [0, 0, 0.018, 0.082, 0.62, 2.0, 4.6], "atoms a nm² in a cycle with longer doses of Ni(CO)4": {"225 °C": {"times as long": [1, 10, 100], "Ni": [0.81, 2.4, 15], "Si": [1.6, 4.7, 30]}, "250 °C": {"times as long": [1, 10, 100], "Ni": [1.9, 7.0, 51], "Si": [3.8, 14, 100]}, "275 °C": {"times as long": [1, 10, 100], "Ni": [2.5, 16, 92], "Si": [5.0, 31, 180]}, "300 °C": {"times as long": [1, 10, 100], "Ni": [3.5, 32, 110], "Si": [7.1, 63, 220]}, "325 °C": {"times as long": [1, 10, 100], "Ni": [5.2, 51, 150], "Si": [10, 100, 290]}}, "C left in broken ligands by its first dose": [0, 0, 0, 0, 0, 0, 0], "at_175_°C_where_the_cycles_give_no_growth": {"left_on_each_nm2": {"Si*": 16, "H*": 7.8, "Ni(CO)*": 5.3}, "most_limiting_step": "Ni(CO)* → Ni* + CO*, in the dose and purge of Si3H8. Its barrier on the bare face is 1.49 eV. Made ten times faster both ways, it raises the growth a few cycles later from 0.04 to 0.28, the most of 10 tried that pile up no residue. Over the last 20 of 200 more cycles the mean growth is 0.25 with that haste, and 0.041 without. It makes a bare adatom, which real growth may not need."}}, "optB88-vdW": {"outcomes": {"50 to 125 °C": "no growth of NiSi2, with solid SiO2 favoured", "150 °C": "self-limited growth, with solid SiO2 favoured", "175 °C": "self-limited growth", "200 to 250 °C": "growth; the deposit rises steeply with a longer dose of Ni(CO)4, to several layers", "275 to 650 °C": "unlimited growth"}, "°C": [100, 150, 200, 250, 300, 350, 400], "Ni in a cycle": [0, 0.28, 1.7, 3.1, 4.4, 5.0, 5.8], "Si in a cycle": [0.0091, 0.56, 3.3, 6.3, 8.8, 10, 12], "Ni from the precursor alone, with no sink for its carbon": [0, 0.0057, 0.063, 0.55, 1.7, 3.8, 5.4], "Ni from the precursor alone, if its residues can form solids, and its carbon graphite, with no barrier": [0, 0.0057, 0.063, 0.55, 1.7, 3.8, 5.4], "atoms a nm² in a cycle with longer doses of Ni(CO)4": {"150 °C": {"times as long": [1, 10, 100], "Ni": [0.28, 0.79, 4.9], "Si": [0.56, 1.6, 9.8]}, "175 °C": {"times as long": [1, 10, 100, 1000], "Ni": [0.99, 3.4, 23, 47], "Si": [2.0, 6.8, 44, 66]}, "200 °C": {"times as long": [1, 10, 100], "Ni": [1.7, 8.8, 66], "Si": [3.3, 18, 130]}, "225 °C": {"times as long": [1, 10, 100], "Ni": [2.2, 19, 88], "Si": [4.3, 37, 180]}, "250 °C": {"times as long": [1, 10, 100], "Ni": [3.1, 31, 100], "Si": [6.3, 62, 210]}}, "C left in broken ligands by its first dose": [0, 0, 0, 0, 0, 0, 0], "at_125_°C_where_the_cycles_give_no_growth": {"left_on_each_nm2": {"Si*": 15, "H*": 4.9, "Ni(CO)*": 4.3}, "most_limiting_step": "Ni(CO)* → Ni* + CO*, in the dose and purge of Si3H8. Its barrier on the bare face is 1.30 eV. Made ten times faster both ways, it raises the growth a few cycles later from 0.049 to 0.3, the most of 10 tried that pile up no residue. Over the last 20 of 200 more cycles the mean growth is 0.28 with that haste, and 0.049 without. It makes a bare adatom, which real growth may not need."}}, "RPBE": {"outcomes": {"50 to 650 °C": "no growth of NiSi2"}, "°C": [100, 150, 200, 250, 300, 350, 400], "Ni in a cycle": [0, 0, 0, 0, 0, 0, 0], "Si in a cycle": [0, 0, 0, 0, 0, 0, 0], "Ni from the precursor alone, with no sink for its carbon": [0, 0, 0, 0, 0, 0, 0], "Ni from the precursor alone, if its residues can form solids, and its carbon graphite, with no barrier": [0, 0, 0, 0, 0, 0, 0], "C left in broken ligands by its first dose": [0, 0, 0, 0, 0, 0, 0], "at_400_°C_where_the_cycles_give_no_growth": {"left_on_each_nm2": {"Si*": 1.5}, "most_limiting_step": "Si3H8* → SiH3SiHSiH3* + H*, in the dose and purge of Si3H8. Its barrier on the bare face is 0.60 eV. Made ten times faster both ways, it raises the growth a few cycles later from 6.4e-08 to 5.5e-07, the most of 14 tried that pile up no residue. Over the last 20 of 200 more cycles the mean growth is 7.2e-07 with that haste, and 6.5e-08 without."}}, "rev-vdW-DF2, if every adsorbate crowds every other": {"50 to 650 °C": "no growth of NiSi2"}}, "one_simulated_cycle": {"about": "Cycle 3 of rev-vdW-DF2's simulation at 250 °C, on each nm². Only the largest amounts are given.", "doses": [{"dose": "Ni(CO)4", "gases_given_off_less_taken_up": {"CO(g)": 4.0, "Ni(CO)4(g)": -0.99, "H2(g)": 0.0055}, "left_after_its_purge": {"Si*": 14}, "change_in_solids": {"NiSi2(s)": 0.99}}, {"dose": "Si3H8", "gases_given_off_less_taken_up": {"H2(g)": 2.6, "Si3H8(g)": -0.66}, "left_after_its_purge": {"Si*": 16}, "change_in_solids": {}}]}, "simulated_window_up_to_400_°C": {"rev-vdW-DF2": "200 °C", "r²SCAN+rVV10": "none", "optB88-vdW": "175 °C", "RPBE": "none", "agreement": "The functionals disagree on whether there is one.", "rev-vdW-DF2, if every adsorbate crowds every other": "none", "what the precursor's own deposition leaves of each window if its carbon can also become graphite with no barrier": {"rev-vdW-DF2": "200 °C", "optB88-vdW": "175 °C"}, "self-limited growth, without the window's other conditions": {"rev-vdW-DF2": "175 to 200 °C", "r²SCAN+rVV10": "200 to 225 °C", "optB88-vdW": "150 to 175 °C", "RPBE": "none"}}}